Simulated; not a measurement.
{"material": "VCoSi on O-terminated diamond(111)", "family": "contacts to diamond", "design": {"semiconductor": "diamond", "face": "(111)", "contact": "VCoSi", "termination": "O"}, "name": "VCoSi on O-terminated diamond(111)", "semiconductor": "diamond", "semiconductor_face": "(111)", "contact": "VCoSi", "contact_structure": "relaxed from COD 8102916", "contact_space_group": "Pnma", "spin": "none, so any magnetic order is left out", "terminating_element": "O", "segregated_element": null, "method": "Periodic cells of alternating semiconductor and contact, each with two interfaces and its own orientation of the contact, which takes the strain. The learned potential PET-MAD chose each cell's endings and arrangement. Our DFT code then relaxed all but the semiconductor's middle in r²SCAN (PAW, 480 eV). A barrier joins r²SCAN's Fermi level to the bulk's HSE06 band edges through the electrostatic potential in that middle, with spin–orbit coupling in the valence edge. It and the interface energy are means of the cell's two interfaces. The interface energy is against the bulk semiconductor and the strained contact, whose strain energy is the learned potential's, at the chemical potentials given, which are in the middle of any range that is left free, and against the pure element for any added atoms. That with no reservoir has each cell at the potentials that favour it least, of those that the two crystals allow. A relaxation has settled once its forces are under 0.12 eV/Å and the next step promises under 0.03 eV, or once they are under 0.35 eV/Å and two steps have gained under 0.03 eV.", "check_against_measurements": {"summary": "This method failed its comparison with measurements on such contacts. Against published hole barriers of 38 contacts on bare or terminated diamond, it was 0.62 eV off (root mean square), and 0.31 eV too high on average. The difference between two contacts or terminations was 0.66 eV off, which ties with the 0.67 eV of predicting none. Compounds and interface energies are unchecked. That comparison came before terminated faces were made to keep their order, and a rerun of most of those cases was no better. The calculated gap is 5.30 eV, against a measured 5.47 (as quoted by Baumann and Nemanich, Journal of Applied Physics 83, 2072, 1998). So these values are this method's, and aren't known to be a real contact's.", "properties": {}}, "notes": ["with one cell, the barrier is that of the arrangement found, and another search could give a different one", "the interface energy includes the added atoms' binding, against their own gas or crystal, so it can be negative", "every interface is clean and at 0 K; the search lets the outer 3 to 4 Å of each crystal mix, which for a reactive metal can take up most or all of the contact, as that may be only 11 Å thick", "the search is short and can miss the lowest arrangement, and the barriers have no image lowering or band bending", "the k-mesh is shifted to leave out the zone's centre, so states at a band's very edge aren't sampled; a negative barrier means that the Fermi level lies in the band, and its size is rough", "VASP supplied the band edges' small steps from the k-mesh to the true extrema, and the spin–orbit shift", "each face has one terminating atom for each of its outer atoms, and the search favoured arrangements that keep that layer on it under the contact"], "electron_barrier_eV": 2.59, "hole_barrier_eV": 2.7, "hse06_band_gap_eV": 5.3, "interface_energy_J_per_m2": -3.53, "interface_energy_with_no_reservoir_J_per_m2": -3.53, "values_are": "means over the cells", "cells_without_a_result": 0, "barrier_standard_error_eV": 0.52, "barrier_standard_error_is": "from the 0.52 eV by which such a contact's cells usually scatter", "chemical_potentials_against_the_elements_eV": {"C": 0.0, "V": -0.55, "Co": -0.55, "Si": -0.55}, "cells": [{"contact_face": "(001)", "contact_strains_percent": [-2.7, -5.3], "area_angstrom2": 38.4, "formula": "C154Co16O14Si16V16", "electron_barrier_eV": 2.59, "hole_barrier_eV": 2.7, "interface_energy_J_per_m2": -3.53, "k_mesh": [6, 6, 1], "largest_force_eV_per_angstrom": 0.265, "relaxation_settled": true, "thickest_mixed_layer_angstrom": 0.0, "contact_atoms": 48, "contact_atoms_over_3.6_angstrom_from_the_semiconductors": 38, "structure_from_the_learned_potential": {"lattice_angstrom": [[-1.259, 6.541, 0.0], [-5.035, -4.361, 0.0], [-1.882, -5.086, 39.427]], "species": ["V", "Si", "V", "Si", "Co", "Co", "Co", "Co", "V", "V", "Si", "Si", "O", "O", "O", "O", "O", "O", "O", "C", "C", "C", "C", "C", "C", "C", "C", "C", "C", "C", "C", "C", "C", "C", "C", "C", "C", "C", "C", "C", "C", "C", "C", "C", "C", "C", "C", "C", "C", "C", "C", "C", "C", "C", "C", "C", "C", "C", "C", "C", "C", "C", "C", "C", "C", "C", "C", "C", "C", "C", "C", "C", "C", "C", "C", "C", "C", "C", "C", "C", "C", "C", "C", "C", "C", "C", "C", "C", "C", "C", "C", "C", "C", "C", "C", "C", "C", "C", "C", "C", "C", "C", "C", "C", "C", "C", "C", "C", "C", "C", "C", "C", "C", "C", "C", "C", "C", "C", "C", "C", "C", "C", "C", "C", "C", "C", "C", "C", "C", "C", "C", "C", "C", "C", "C", "C", "C", "C", "C", "C", "C", "C", "C", "C", "C", "C", "C", "C", "C", "C", "C", "C", "C", "C", "C", "C", "C", "C", "C", "C", "C", "C", "C", "C", "C", "C", "C", "C", "C", "C", "C", "C", "C", "O", "O", "O", "O", "O", "O", "O", "Si", "Si", "V", "V", "Co", "Co", "Co", "Co", "Si", "Si", "V", "V", "V", "V", "Si", "Si", "Co", "Co", "Co", "Co", "Si", "Si", "V", "V", "V", "V", "Si", "Si", "Co", "Co", "Co", "Co", "Si", "Si", "V", "V"], "cartesian_positions_angstrom": [[-5.072, -3.944, -15.647], [-3.896, 2.462, -15.4], [-2.844, -1.541, -15.402], [-1.531, 4.562, -15.388], [-2.273, 0.953, -14.887], [-5.3, -1.692, -14.889], [-4.749, 0.733, -14.262], [-2.638, 3.48, -13.912], [-5.105, 2.902, -13.329], [-1.09, -0.773, -13.316], [-2.614, 1.426, -12.84], [-5.031, -1.343, -12.817], [-2.537, 4.376, -12.021], [-5.032, -4.334, -11.962], [-3.823, -2.15, -11.946], [-2.485, 0.023, -11.932], [-1.268, 2.188, -11.915], [-5.028, 0.013, -11.916], [-3.791, 2.171, -11.9], [-2.521, 4.363, -10.597], [-6.288, 2.188, -10.548], [-3.782, -2.169, -10.52], [-2.502, 0.008, -10.509], [-5.035, 0.01, -10.513], [-3.781, 2.189, -10.495], [-1.27, 2.187, -10.483], [-2.512, -1.45, -10.039], [-1.266, 5.092, -10.042], [-5.038, 2.917, -10.019], [-2.522, 2.922, -10.016], [-1.249, 0.737, -10.005], [-3.774, 0.733, -10.002], [-5.042, -1.447, -10.001], [-2.518, -1.449, -8.484], [-1.27, 5.095, -8.487], [-2.528, 2.918, -8.476], [-5.042, 2.914, -8.476], [-1.257, 0.726, -8.469], [-3.772, 0.73, -8.467], [-5.04, -1.448, -8.468], [-5.04, 1.458, -7.968], [-3.776, -0.724, -7.959], [-3.784, 3.644, -7.96], [-1.269, 3.642, -7.963], [-1.265, -0.724, -7.965], [-5.038, -2.903, -7.96], [-2.514, 1.459, -7.958], [-3.782, -0.722, -6.421], [-5.038, 1.458, -6.423], [-1.263, 3.64, -6.422], [-5.044, -2.905, -6.424], [-1.261, -0.724, -6.426], [-3.783, 3.641, -6.416], [-2.525, 1.461, -6.42], [-3.782, 2.187, -5.906], [-5.04, 0.006, -5.91], [-2.521, 0.004, -5.91], [-1.266, 2.186, -5.906], [-1.262, 6.545, -5.905], [-2.522, 4.367, -5.905], [-3.786, -2.175, -5.91], [-2.515, 0.006, -4.365], [-3.779, 2.186, -4.365], [-1.262, 2.191, -4.365], [-5.042, 0.002, -4.37], [-6.296, 2.184, -4.362], [-2.52, 4.367, -4.364], [-3.781, -2.176, -4.37], [-5.036, -1.448, -3.848], [-1.261, 5.092, -3.85], [-3.781, 0.729, -3.856], [-5.037, 2.914, -3.851], [-1.259, 0.737, -3.85], [-2.522, 2.915, -3.85], [-2.523, -1.449, -3.852], [-5.036, -1.454, -2.313], [-1.259, 5.088, -2.313], [-3.777, 0.727, -2.313], [-5.036, 2.907, -2.313], [-1.259, 0.727, -2.313], [-2.518, 2.907, -2.313], [-2.518, -1.454, -2.313], [-3.777, -0.727, -1.799], [-5.036, 1.454, -1.799], [-2.518, 1.454, -1.799], [-3.777, 3.634, -1.799], [-5.036, -2.907, -1.799], [-1.259, 3.634, -1.799], [-1.259, -0.727, -1.799], [-3.777, -0.727, -0.257], [-5.036, 1.454, -0.257], [-2.518, 1.454, -0.257], [-3.777, 3.634, -0.257], [-5.036, -2.907, -0.257], [-1.259, 3.634, -0.257], [-1.259, -0.727, -0.257], [-2.518, 0.0, 0.257], [-3.777, 2.18, 0.257], [-1.259, 2.18, 0.257], [-2.518, 4.361, 0.257], [-3.777, -2.18, 0.257], [-5.036, 0.0, 0.257], [-1.259, 6.541, 0.257], [-2.518, 0.0, 1.799], [-3.777, 2.18, 1.799], [-1.259, 2.18, 1.799], [-2.518, 4.361, 1.799], [-3.777, -2.18, 1.799], [-5.036, 0.0, 1.799], [-1.259, 6.541, 1.799], [-1.259, 0.727, 2.313], [-2.518, 2.907, 2.313], [-5.036, -1.454, 2.313], [-1.259, 5.088, 2.313], [-2.518, -1.454, 2.313], [-3.777, 0.727, 2.313], [-5.036, 2.907, 2.313], [-1.257, 0.725, 3.852], [-2.52, 2.905, 3.853], [-5.04, -1.455, 3.851], [-1.255, 5.086, 3.852], [-2.519, -1.451, 3.853], [-3.779, 0.725, 3.849], [-5.036, 2.903, 3.851], [-1.262, 3.633, 4.368], [-3.78, -0.728, 4.363], [-5.033, 1.452, 4.369], [-3.779, 3.636, 4.361], [-5.034, -2.908, 4.364], [-1.256, -0.729, 4.362], [-2.519, 1.449, 4.364], [-1.259, 3.633, 5.908], [-5.032, 1.455, 5.908], [-3.781, -0.733, 5.904], [-3.781, 3.637, 5.904], [-1.255, -0.729, 5.902], [-5.042, -2.907, 5.906], [-2.524, 1.448, 5.907], [-5.036, 0.001, 6.415], [-2.517, -0.011, 6.412], [0.003, 0.0, 6.415], [-3.777, 2.185, 6.422], [-3.782, -2.184, 6.424], [-2.519, 4.361, 6.415], [-1.266, 2.18, 6.417], [-5.038, -0.006, 7.951], [-2.519, -0.006, 7.954], [-3.782, 2.182, 7.961], [-0.002, 0.001, 7.956], [-1.265, 2.172, 7.956], [-2.522, 4.357, 7.958], [-3.777, -2.18, 7.967], [-3.78, 0.724, 8.46], [-2.525, 2.906, 8.474], [-5.041, -1.459, 8.468], [-1.262, 5.086, 8.465], [-1.261, 0.719, 8.472], [-5.037, 2.912, 8.481], [-2.515, -1.459, 8.487], [-3.783, 0.717, 9.992], [-5.038, -1.458, 10.007], [-1.271, 5.08, 10.004], [-1.261, 0.714, 10.007], [-2.524, 2.907, 10.018], [-5.04, 2.908, 10.035], [-2.517, -1.46, 10.045], [-2.52, 1.447, 10.468], [-5.052, 1.446, 10.484], [-1.258, 3.633, 10.512], [-3.774, -0.736, 10.52], [-5.048, -2.911, 10.516], [-1.257, -0.73, 10.549], [-3.782, 3.626, 10.591], [-5.052, 1.428, 11.89], [-2.532, 1.445, 11.905], [-1.255, 3.646, 11.916], [-3.76, -0.722, 11.944], [-5.075, -2.88, 11.943], [-1.241, -0.707, 11.96], [-3.785, 3.649, 12.018], [-1.258, 2.283, 12.81], [-3.878, 0.69, 12.835], [-2.339, -1.499, 13.319], [-0.062, -0.01, 13.324], [-3.889, 2.756, 13.908], [-0.957, 4.362, 14.26], [-1.511, 1.942, 14.884], [-3.522, 0.23, 14.882], [-2.775, 3.836, 15.384], [-5.149, 1.735, 15.394], [-4.088, -2.269, 15.413], [-1.288, -0.311, 15.629], [-3.204, 1.898, 16.865], [-5.713, -0.308, 16.731], [-0.827, 1.658, 17.085], [-3.322, -0.512, 17.057], [-5.675, 2.228, 17.49], [-3.197, 4.372, 17.494], [-4.295, -1.941, 18.404], [-1.774, 0.216, 18.458], [-4.145, 2.964, 18.895], [-1.595, 5.112, 18.808], [-1.758, 2.706, 19.148], [-4.223, 0.561, 19.134], [-4.89, -3.828, 20.285], [-2.351, -1.624, 20.275], [-4.761, -1.41, 20.51], [-2.237, 0.762, 20.628], [-3.664, 2.394, 21.006], [-1.148, 4.602, 20.964], [-1.256, 2.237, 21.929], [-3.839, -0.001, 21.928], [-5.228, 1.653, 22.366], [-2.696, 3.85, 22.336], [-3.826, -2.47, 22.555], [-1.314, -0.305, 22.692]]}, "structure_relaxed_in_r2scan": {"lattice_angstrom": [[-1.259, 6.541, 0.0], [-5.035, -4.361, 0.0], [-1.865, -5.076, 39.464]], "species": ["V", "Si", "V", "Si", "Co", "Co", "Co", "Co", "V", "V", "Si", "Si", "O", "O", "O", "O", "O", "O", "O", "C", "C", "C", "C", "C", "C", "C", "C", "C", "C", "C", "C", "C", "C", "C", "C", "C", "C", "C", "C", "C", "C", "C", "C", "C", "C", "C", "C", "C", "C", "C", "C", "C", "C", "C", "C", "C", "C", "C", "C", "C", "C", "C", "C", "C", "C", "C", "C", "C", "C", "C", "C", "C", "C", "C", "C", "C", "C", "C", "C", "C", "C", "C", "C", "C", "C", "C", "C", "C", "C", "C", "C", "C", "C", "C", "C", "C", "C", "C", "C", "C", "C", "C", "C", "C", "C", "C", "C", "C", "C", "C", "C", "C", "C", "C", "C", "C", "C", "C", "C", "C", "C", "C", "C", "C", "C", "C", "C", "C", "C", "C", "C", "C", "C", "C", "C", "C", "C", "C", "C", "C", "C", "C", "C", "C", "C", "C", "C", "C", "C", "C", "C", "C", "C", "C", "C", "C", "C", "C", "C", "C", "C", "C", "C", "C", "C", "C", "C", "C", "C", "C", "C", "C", "C", "O", "O", "O", "O", "O", "O", "O", "Si", "Si", "V", "V", "Co", "Co", "Co", "Co", "Si", "Si", "V", "V", "V", "V", "Si", "Si", "Co", "Co", "Co", "Co", "Si", "Si", "V", "V", "V", "V", "Si", "Si", "Co", "Co", "Co", "Co", "Si", "Si", "V", "V"], "cartesian_positions_angstrom": [[-5.133, -3.99, -15.64], [-3.969, 2.421, -15.396], [-2.797, -1.578, -15.534], [-1.532, 4.53, -15.383], [-2.31, 0.938, -14.904], [-5.349, -1.73, -14.908], [-4.761, 0.686, -14.238], [-2.692, 3.457, -13.928], [-5.191, 2.914, -13.365], [-1.061, -0.754, -13.368], [-2.598, 1.404, -12.862], [-5.033, -1.348, -12.859], [-2.527, 4.352, -12.011], [-5.041, -4.333, -11.949], [-3.824, -2.142, -11.953], [-2.5, 0.011, -11.931], [-1.268, 2.175, -11.919], [-5.036, 0.001, -11.925], [-3.793, 2.158, -11.93], [-2.526, 4.36, -10.622], [-6.293, 2.181, -10.556], [-3.788, -2.179, -10.541], [-2.508, 0.003, -10.522], [-5.044, 0.002, -10.528], [-3.779, 2.175, -10.523], [-1.263, 2.178, -10.495], [-2.523, -1.455, -10.049], [-1.27, 5.086, -10.043], [-5.036, 2.907, -10.034], [-2.521, 2.913, -10.03], [-1.253, 0.726, -10.005], [-3.782, 0.722, -10.018], [-5.039, -1.453, -10.008], [-2.52, -1.459, -8.494], [-1.262, 5.089, -8.49], [-2.517, 2.914, -8.483], [-5.04, 2.91, -8.487], [-1.254, 0.721, -8.471], [-3.777, 0.727, -8.481], [-5.035, -1.453, -8.477], [-5.036, 1.456, -7.968], [-3.776, -0.726, -7.969], [-3.776, 3.632, -7.971], [-1.257, 3.637, -7.965], [-1.262, -0.734, -7.969], [-5.035, -2.905, -7.958], [-2.517, 1.454, -7.966], [-3.771, -0.734, -6.428], [-5.035, 1.458, -6.424], [-1.251, 3.634, -6.424], [-5.031, -2.91, -6.419], [-1.258, -0.736, -6.427], [-3.768, 3.628, -6.427], [-2.511, 1.449, -6.424], [-3.769, 2.176, -5.908], [-5.026, 0.002, -5.914], [-2.514, -0.007, -5.909], [-1.255, 2.179, -5.907], [-1.262, 6.537, -5.909], [-2.511, 4.354, -5.908], [-3.767, -2.187, -5.911], [-2.516, 0.001, -4.369], [-3.774, 2.176, -4.365], [-1.253, 2.177, -4.366], [-5.033, -0.002, -4.371], [-6.296, 2.18, -4.368], [-2.514, 4.357, -4.366], [-3.769, -2.183, -4.369], [-5.028, -1.455, -3.856], [-1.255, 5.087, -3.855], [-3.775, 0.722, -3.853], [-5.034, 2.903, -3.855], [-1.259, 0.724, -3.852], [-2.513, 2.902, -3.854], [-2.512, -1.452, -3.855], [-5.036, -1.454, -2.313], [-1.259, 5.088, -2.313], [-3.777, 0.727, -2.313], [-5.036, 2.907, -2.313], [-1.259, 0.727, -2.313], [-2.518, 2.907, -2.313], [-2.518, -1.454, -2.313], [-3.777, -0.727, -1.799], [-5.036, 1.454, -1.799], [-2.518, 1.454, -1.799], [-3.777, 3.634, -1.799], [-5.036, -2.907, -1.799], [-1.259, 3.634, -1.799], [-1.259, -0.727, -1.799], [-3.777, -0.727, -0.257], [-5.036, 1.454, -0.257], [-2.518, 1.454, -0.257], [-3.777, 3.634, -0.257], [-5.036, -2.907, -0.257], [-1.259, 3.634, -0.257], [-1.259, -0.727, -0.257], [-2.518, 0.0, 0.257], [-3.777, 2.18, 0.257], [-1.259, 2.18, 0.257], [-2.518, 4.361, 0.257], [-3.777, -2.18, 0.257], [-5.036, 0.0, 0.257], [-1.259, 6.541, 0.257], [-2.518, 0.0, 1.799], [-3.777, 2.18, 1.799], [-1.259, 2.18, 1.799], [-2.518, 4.361, 1.799], [-3.777, -2.18, 1.799], [-5.036, 0.0, 1.799], [-1.259, 6.541, 1.799], [-1.259, 0.727, 2.313], [-2.518, 2.907, 2.313], [-5.036, -1.454, 2.313], [-1.259, 5.088, 2.313], [-2.518, -1.454, 2.313], [-3.777, 0.727, 2.313], [-5.036, 2.907, 2.313], [-1.255, 0.733, 3.855], [-2.519, 2.914, 3.854], [-5.035, -1.448, 3.854], [-1.264, 5.094, 3.854], [-2.52, -1.45, 3.856], [-3.773, 0.737, 3.854], [-5.034, 2.911, 3.854], [-1.258, 3.639, 4.366], [-3.777, -0.717, 4.368], [-5.036, 1.456, 4.366], [-3.776, 3.638, 4.371], [-5.031, -2.901, 4.368], [-1.262, -0.721, 4.371], [-2.512, 1.461, 4.369], [-1.255, 3.643, 5.907], [-5.031, 1.463, 5.908], [-3.774, -0.717, 5.912], [-3.774, 3.645, 5.912], [-1.253, -0.718, 5.914], [-5.033, -2.9, 5.91], [-2.516, 1.464, 5.912], [-5.034, 0.01, 6.426], [-2.513, 0.008, 6.426], [0.008, 0.009, 6.43], [-3.775, 2.193, 6.427], [-3.774, -2.172, 6.424], [-2.513, 4.368, 6.424], [-1.254, 2.19, 6.426], [-5.036, 0.003, 7.966], [-2.517, -0.002, 7.967], [-3.775, 2.19, 7.968], [0.004, 0.004, 7.973], [-1.256, 2.185, 7.968], [-2.516, 4.36, 7.965], [-3.77, -2.174, 7.967], [-3.775, 0.733, 8.471], [-2.518, 2.914, 8.486], [-5.028, -1.45, 8.482], [-1.261, 5.089, 8.482], [-1.258, 0.727, 8.477], [-5.03, 2.919, 8.492], [-2.508, -1.457, 8.492], [-3.778, 0.722, 10.004], [-5.028, -1.45, 10.022], [-1.258, 5.083, 10.025], [-1.254, 0.724, 10.013], [-2.521, 2.911, 10.028], [-5.038, 2.911, 10.051], [-2.511, -1.458, 10.044], [-2.517, 1.453, 10.485], [-5.039, 1.451, 10.523], [-1.255, 3.631, 10.53], [-3.76, -0.729, 10.528], [-5.042, -2.901, 10.536], [-1.255, -0.726, 10.553], [-3.777, 3.635, 10.622], [-5.041, 1.428, 11.931], [-2.533, 1.448, 11.911], [-1.264, 3.65, 11.926], [-3.757, -0.716, 11.936], [-5.078, -2.859, 11.946], [-1.259, -0.694, 11.945], [-3.783, 3.642, 12.009], [-1.263, 2.289, 12.848], [-3.855, 0.672, 12.868], [-2.305, -1.473, 13.372], [-0.147, 0.011, 13.356], [-3.924, 2.735, 13.922], [-0.963, 4.327, 14.236], [-1.551, 1.91, 14.9], [-3.548, 0.215, 14.907], [-2.768, 3.809, 15.381], [-5.206, 1.703, 15.389], [-4.025, -2.301, 15.544], [-1.335, -0.351, 15.635], [-3.251, 1.897, 16.85], [-5.75, -0.313, 16.741], [-0.863, 1.644, 17.083], [-3.35, -0.5, 17.092], [-5.709, 2.222, 17.499], [-3.226, 4.372, 17.499], [-4.317, -1.96, 18.411], [-1.79, 0.214, 18.469], [-4.161, 2.945, 18.898], [-1.624, 5.105, 18.832], [-1.762, 2.702, 19.169], [-4.258, 0.544, 19.176], [-4.912, -3.838, 20.289], [-2.368, -1.638, 20.288], [-4.78, -1.426, 20.552], [-2.262, 0.754, 20.641], [-3.678, 2.396, 21.021], [-1.167, 4.583, 21.018], [-1.295, 2.23, 21.961], [-3.862, 0.005, 21.963], [-5.244, 1.674, 22.373], [-2.74, 3.835, 22.375], [-3.876, -2.465, 22.612], [-1.341, -0.309, 22.72]]}}], "run_times": ["structure search with the learned potential PET-MAD (216 atoms): 1,084 s on 16 vCPUs (Intel Xeon).", "r²SCAN relaxation in our DFT code (216 atoms): 206 s on 16 vCPUs (AMD EPYC).", "r²SCAN single point in our DFT code (216 atoms): 3,357 s on 16 vCPUs (Intel Xeon)."]}